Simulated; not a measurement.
{"formula": "ScCu8Ga3", "space_group": "P3m1", "property": "plasma frequency and Fermi velocity", "method": {"name": "r²SCAN", "program": "The DFT code and BoltzTraP2 26.3.1", "known_error": "In our tests on 28 metals, its plasma frequencies missed the measured ones by 13% in the median and were mostly too high, most of all in the magnets Fe and FeSn, at 1.7 and 2.6 times the measured."}, "notes": ["BoltzTraP2 interpolated the bands from 419 irreducible k-points. The sums over the Fermi surface are at 300 K, without spin–orbit coupling. The plasma frequency is Drude's, unscreened. All electrons are taken to have one mean free path λ, which isn't calculated. Correlations that make electrons heavier are left out."], "structure": {"cell": {"a": 4.866, "c": 7.813}, "sites": [["Sc", "1a", 0, 0, 0], ["Cu", "1b", "1/3", "2/3", 0.0715], ["Cu", "1b", "1/3", "2/3", 0.569], ["Cu", "3d", 0.1632, 0.8368, 0.3232], ["Cu", "3d", 0.503, 0.497, 0.814], ["Ga", "1a", 0, 0, 0.6241], ["Ga", "1c", "2/3", "1/3", 0.1307], ["Ga", "1c", "2/3", "1/3", 0.5085]], "relaxed_in": "r²SCAN", "starting_structure": "a calculated one from the Alexandria database"}, "values": {"plasma_frequency_eV": 3.89, "rms_fermi_velocity_1e5_m_per_s": 5.85, "resistivity_times_mean_free_path_1e-16_ohm_m2": 20.7, "lowest_plasma_frequency_eV": 3.71, "highest_plasma_frequency_eV": 4.22, "resistivity_times_mean_free_path_along_best_axis_1e-16_ohm_m2": 18.2, "resistivity_times_mean_free_path_along_worst_axis_1e-16_ohm_m2": 22.3}, "ground_state": {"method": "r²SCAN", "program": "dft", "energy_above_hull_meV_per_atom": 104, "magnetic_order": "none"}, "notes_on_the_results": {"notes": ["The plasma frequency is 3.71 eV in the ab plane and 4.22 along c, with a root mean square of 3.89. On their own k-mesh, these sums have 0.23 states per eV and atom at the Fermi level.", "The resistivity times λ is 22.3 × 10⁻¹⁶ Ω m² in the ab plane and 18.2 along c, with a harmonic mean of 20.7."]}, "run_times": {"this_property": ["r²SCAN single point with band energies (12 atoms, 320 k-points, bands at 69 k-points): 49 s on 4 vCPUs (Intel Xeon).", "r²SCAN single point with band energies, 4 runs (12 atoms, 320 k-points): from 15 s (bands at 173 k-points) to 56 s (bands at 320 k-points) on 16 vCPUs (Intel Xeon), summing to 2.5 min.", "BoltzTraP2, band interpolation and Boltzmann transport, 3 runs (12 atoms, 5 bands): from 4 s (69 irreducible k-points) to 8 s (419 irreducible k-points) on 4 vCPUs (AMD EPYC), summing to 18 s.", "Together these used 44 vCPU-minutes."]}}